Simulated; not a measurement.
{"formula": "Pb5Te4Se", "space_group": "I4/mmm", "property": "refractive index and optical absorption", "method": {"name": "r²SCAN with spin–orbit coupling, by independent particles, with the shift that would give HSE06's gap without the coupling, and without excitons, local fields or phonons", "program": "dft"}, "notes": ["Optical spectrum by independent particles, in the DFT code with r²SCAN and spin–orbit coupling, on the structure that r²SCAN+rVV10 relaxed, without excitons, local fields or phonons. Each transition is smeared by 0.1 eV, which limits how well an onset is placed.", "The remaining notes are on the crystal's structure and ground state.", "Without spin–orbit coupling, the gap in r²SCAN+rVV10 of a compound of Pb, Bi or Po can be far wider than the real one, as it is in PbTe and Bi₂Te₃.", "With spin–orbit coupling a gap in r²SCAN+rVV10 is usually too narrow, so it needn't be nearer the real one than the gap without."], "caution": "Some of these results are doubtful; see the notes after them.", "values": {"refractive_index_at_589_nm": null, "onset_of_direct_absorption_at_1_per_μm_eV": null}, "structure": {"cell": {"a": 4.547, "c": 32.092}, "sites": [["Pb", "2a", 0, 0, 0], ["Pb", "4e", 0, 0, 0.2013], ["Pb", "4e", 0, 0, 0.4045], ["Te", "4e", 0, 0, 0.0998], ["Te", "4e", 0, 0, 0.3019], ["Se", "2b", 0, 0, 0.5]], "relaxed_in": "r²SCAN+rVV10", "starting_structure": "a calculated one from the Materials Project"}, "ground_state": {"method": "r²SCAN+rVV10", "program": "dft", "energy_above_hull_meV_per_atom": 15, "magnetic_order": "none"}, "notes_on_the_results": {"notes": ["Since the unshifted direct gap with the coupling is so narrow, none of the figures in these notes is given as a value.", "Every transition is moved up by 0.12 eV, which without the coupling would make the least direct gap 0.86 eV, as in HSE06. The coupling narrows r²SCAN's least direct gap by 0.71 eV, to 0.03 eV, which the shift makes 0.16 eV. It narrows r²SCAN's band gap by 0.71 eV, and the same change turns the 0.86 eV in HSE06 into 0.16 eV.", "Averaged over polarisations, absorption reaches 1 per μm (10⁴ cm⁻¹) at 0.28 eV, which is 0.12 eV above the band gap of 0.16 eV, and 10 per μm at 0.84 eV. At 589 nm (2.10 eV) it is 92 per μm.", "The polarisations' onsets lie close together: their spread, from where one reaches 1 per μm to where all do, is 0.05 eV.", "Up to 7 eV, the mean ε₂, smoothed by 0.1 eV, has peaks of 49 at 2.2 eV and 3.8 at 6.5 eV.", "With the ions held, the mean permittivity is 35.57 in the static limit, for a long-wave index of 5.96 and a birefringence of 0.226. At 589 nm the mean refractive index is 5.83 (5.77 across c and 5.96 along c), with a birefringence of 0.184. That photon's energy lies above the direct gap, so the index there is the real part of a complex one, and can change fast with the wavelength. The mean index doesn't rise from 656 nm to 486, where it is 6.08 and 3.03, so it has no Abbe number.", "Sunlight (AM1.5G) offers 69.0 mA/cm² above the band gap of 0.16 eV, of which a film 500 nm thick on a mirror, with no reflection at its front, absorbs 68.7. With only the radiative loss of a perfect absorber with that gap, the film's efficiency would be 0.7%.", "Without the coupling, by the same functional and shift, absorption would reach 1 per μm at 1.17 eV, which is 0.31 eV above its band gap of 0.86 eV; the spread between polarisations would be 0.08 eV; at 589 nm the absorption would be 61 per μm and the index 7.35; the film's efficiency would be 22.6%.", "The shift exceeds the unshifted direct gap with the coupling, so the strength of the absorption near the edge is uncertain. With the coupling the unshifted direct gap is under 0.15 eV. In this sum one k-point at so narrow a gap stands for its whole cell of the mesh, or is missed, so the absorption near the edge and the permittivity can be out several times over."], "on_the_method": {"known_error": "Our tests don't cover a spectrum that fails its checks."}}, "run_times": {"this_property": ["r²SCAN single point, 2 runs (10 atoms): 10 s (25 k-points) and 23 s (128 k-points) on 4 vCPUs (AMD EPYC).", "r²SCAN single point with band energies, 3 runs (10 atoms, 81 k-points): from 19 s (bands at 20 k-points) to 34 s (bands at 54 k-points) on 4 vCPUs (Intel Xeon), summing to 74 s.", "HSE06 single point with band energies (10 atoms, 49 k-points, bands at 5 k-points): 30 s on 16 vCPUs (AMD EPYC).", "r²SCAN+SOC single point with band energies (10 atoms, 49 k-points, with a search for the band edges over many further k-points): 87 s on 16 vCPUs (Intel Xeon).", "r²SCAN+SOC ground state and band symmetries (10 atoms, 6×6×6 k-mesh): 98 s on 16 vCPUs (AMD EPYC).", "r²SCAN+SOC single point with independent-particle optics (10 atoms, 144 k-points, 3,888-point k-mesh for the optics, 266 bands): 9.9 min on 16 vCPUs (Intel Xeon).", "r²SCAN single point with independent-particle optics (10 atoms, 144 k-points, 3,888-point k-mesh for the optics, 133 bands): 68 s on 16 vCPUs (AMD EPYC).", "r²SCAN single point with independent-particle optics (10 atoms, 128 k-points, 64-point k-mesh for the optics, 133 bands, k·p interpolation between the k-points): 1.9 min on 4 vCPUs (AMD EPYC).", "Together these used 4.1 vCPU-hours."]}}